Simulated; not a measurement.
{"formula": "YNi2Al3", "space_group": "P6/mmm", "property": "relaxed structure and formation energy", "method": {"name": "r²SCAN", "program": "dft", "known_error": "On alloys and other crystals with few anions or none in our tests, it missed measured formation enthalpies by 0.05 eV per atom and volumes by 1.5% on average. Its competing phases and elements may have used any of our builds. Put on one zero, their energies agreed within 0.13 meV per atom in nine of ten, but about one magnetic run in fifty ended in another state."}, "notes": ["A learned potential took the relaxation's first steps, and DFT finished it. No distortion of lower symmetry was looked for, except any that an order of spins or orbitals brings, so the crystal may be unstable against one.", "The hull is built from a list of measured and predicted phases of these elements, in the same method. Most of those were relaxed by a learned potential and then loosely by DFT, which in a few left the potential's cell as it was.", "In our tests the cohesive energies of 22 transition metals missed by 0.4 eV per atom on average, and a compound carries its elements' errors in proportion.", "The states at the Fermi level are averaged over about 0.1 eV.", "A crystal with this formula and space group has been made, but this one began from another, predicted structure, and needn't have the same arrangement of atoms.", "The formation energy is relative to hcp Y (ferromagnetic in r²SCAN, unlike the real metal; the moments lower that metal by about 40 meV per Y atom), ferromagnetic fcc Ni and fcc Al."], "values": {"formation_energy_eV_per_atom": -0.661, "energy_above_hull_meV_per_atom": 25, "cohesive_energy_eV_per_atom": 4.7, "band_gap_eV": 0.0, "states_at_fermi_level_per_eV_per_atom": 0.47, "unenhanced_sommerfeld_coefficient_mJ_per_K2_per_mol_of_atoms": 1.12, "density_g_per_cm3": 5.07, "volume_Å3_per_atom": 15.68, "magnetic_order": "none", "dimensions_of_bonding": 3, "is_polar": false, "nearest_neighbours_Å": {"Ni–Al": 2.49, "Y–Ni": 3.02}, "neighbours": {"Y": "6 Ni at 3.02 Å and 12 Al at 3.28 Å", "Ni": "6 Al at 2.49 Å, 3 Ni at 3.02 Å and 3 Y at 3.02 Å", "Al": "4 Ni at 2.49 Å, 4 Al at 2.62 Å and 4 Y at 3.28 Å [icosahedron]"}, "shortest_distances_of_other_pairs_Å": {"Y–Y": 3.97}, "lowest_mixture_of_other_formulas": [{"formula": "YNiAl2", "space_group": "Cmcm", "share_of_atoms": 0.667, "formation_energy_eV_per_atom": -0.681, "structure_is_from": "the Materials Project"}, {"formula": "NiAl", "space_group": "Pm-3m", "share_of_atoms": 0.333, "formation_energy_eV_per_atom": -0.676, "structure_is_from": "the Materials Project"}], "energy_above_that_mixture_meV_per_atom": 18}, "structure": {"cell": {"a": 5.232, "c": 3.968}, "sites": [["Y", "1a", 0, 0, 0], ["Ni", "2c", "1/3", "2/3", 0], ["Al", "3g", 0.5, 0, 0.5]], "relaxed_in": "r²SCAN", "before_relaxation": {"source": "a calculated one from the Alexandria database", "space_group": "P6/mmm", "cell": {"a": 5.279, "c": 3.978}, "sites": [["Y", "1a", 0, 0, 0], ["Ni", "2c", "1/3", "2/3", 0], ["Al", "3g", 0.5, 0, 0.5]]}}, "notes_on_the_results": {"notes": ["The crystal lies 25 meV per atom above another structure of this formula, one from the Materials Project in space group P6/mmm too but with its atoms arranged differently. That structure has a formation energy of −0.686 eV per atom and 15.7 Å³ per atom, and is listed with 18 atoms in its primitive cell. On its own mesh of k-points, that structure's gap is zero in r²SCAN.", "The relaxed crystal is itself among the listed phases.", "No lower state came from starting with parallel or opposed spins."]}, "run_times": {"relaxation_and_ground_state": ["The learned potential PET-OMat, first guess at the structure, which DFT may not use (6 atoms): 9 s on 4 vCPUs (AMD EPYC).", "r²SCAN single point, 13 runs: from 4 s (6 atoms, 441 k-points, light settings) to 24 s (12 atoms, 216 k-points, spin-polarised, light settings) on 4 vCPUs (AMD EPYC), summing to 2.0 min.", "r²SCAN single point (12 atoms, 240 k-points, spin-polarised, light settings): 12 s on 16 vCPUs (AMD EPYC).", "r²SCAN relaxation (6 atoms, 490 k-points, 4 steps): 9 s on 4 vCPUs (AMD EPYC).", "r²SCAN relaxation (6 atoms, 1,300 k-points, 4 steps): 9 s on 16 vCPUs (AMD EPYC).", "r²SCAN single point with band energies (6 atoms, 640 k-points, bands at 213 k-points): 13 s on 4 vCPUs (AMD EPYC).", "Together these used 16 vCPU-minutes."]}}